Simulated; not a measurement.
{"formula": "VPd5", "space_group": "Cmmm", "property": "magnetic moments under pressure", "method": {"name": "r²SCAN, from cells of slightly less and more volume with the shape and atoms relaxed, at 0 K", "program": "dft", "known_error": "In our tests of r²SCAN on three strongly magnetic metals, the net moment's fall with pressure was within 12% of the measured one in two of them, but three times too small in YFe₂, and in 29 crystals whose d ln m/d ln V was 1 or more, another meta-GGA found no magnetic order in half, and typically differed by a factor of two in the rest."}, "notes": ["The remaining notes are on the crystal's structure and ground state.", "r²SCAN can give a metal moments that are too large, or that the real one lacks, and can choose the wrong order."], "structure": {"cell": {"a": 3.878, "b": 11.662, "c": 3.89}, "sites": [["V", "2a", 0, 0, 0], ["Pd", "2c", 0.5, 0, 0.5], ["Pd", "4i", 0, 0.3388, 0], ["Pd", "4j", 0, 0.1638, 0.5]], "relaxed_in": "r²SCAN", "starting_structure": "a calculated one, made by putting other elements into a structure from the Materials Project or the Crystallography Open Database and relaxing it with the learned potential PET-OMat"}, "values": {"log_moment_slope_with_log_volume": 1.56, "hydrostatic_bulk_modulus_GPa": 182}, "ground_state": {"method": "r²SCAN", "program": "dft", "energy_above_hull_meV_per_atom": 0, "magnetic_order": "antiferromagnetic"}, "notes_on_the_results": {"notes": ["With 2% less and more volume (steps of 0.02 in ln V), and the shape and atoms relaxed, in the same magnetic order, the pressure changes by +3.85 and −3.45 GPa, which is a bulk modulus of 182 GPa. Each 1% of volume changes a by 0.32%, b by 0.34% and c by 0.34%.", "The integral of the spin density's size, which is 0.35 μB per atom, changes by −3.19% when squeezed and by +3.05% when stretched, so d ln m/d ln V is 1.56."]}, "run_times": {"this_property": ["r²SCAN relaxation in a fixed cell, 7 runs (12 atoms, 486 k-points, spin-polarised): from 20 s to 95 s (both of those: 1 step) on 16 vCPUs, summing to 7.1 min."]}}